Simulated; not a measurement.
{"formula": "Fe2O(BO3)", "space_group": "P2_1/c", "property": "band gap", "method": {"name": "HSE06, without phonons or spin–orbit coupling", "program": "dft", "known_error": "In our tests on 44 magnetic insulators of 3d metals, HSE06 missed the measured gap, mostly an edge of absorption, by 0.7 eV on average, and was usually too wide."}, "notes": ["Those differ slightly, which adds to the error of any difference between the runs, and can by itself fail a check.", "Whether the gap is direct is judged in the zone of the magnetic cell, which is twice as large as the crystal's primitive cell and folds its bands.", "The remaining notes are on the crystal's structure and ground state.", "r²SCAN+U can choose the wrong magnetic order, or give one to a crystal that really has none.", "With a U, an order of the d orbitals can distort a crystal far more than it really does."], "caution": "The crystal's structure or ground state is in some doubt; see the notes after the results.", "structure": {"cell": {"a": 3.13, "b": 9.356, "c": 10.026, "beta": 108.17}, "sites": [["Fe", "4e", 0.0502, 0.1027, 0.3118], ["Fe", "4e", 0.3216, 0.6177, 0.5659], ["B", "4e", 0.36, 0.1672, 0.6297], ["O", "4e", 0.1341, 0.5041, 0.3869], ["O", "4e", 0.2413, 0.2432, 0.5041], ["O", "4e", 0.3695, 0.0233, 0.6294], ["O", "4e", 0.4715, 0.2414, 0.7568]], "relaxed_in": "r²SCAN+U (U = 2.5 eV on Fe)", "starting_structure": "a calculated one from the Materials Project"}, "values": {"band_gap_eV": 1.39, "gap_type": "indirect, but nearly direct", "least_direct_gap_eV": 1.4, "sizes_of_the_largest_moments_within_atomic_spheres_μB": {"Fe": 4.0}}, "ground_state": {"method": "r²SCAN+U", "program": "dft", "energy_above_hull_meV_per_atom": 25, "band_gap_eV": 0.94, "magnetic_order": "antiferromagnetic"}, "notes_on_the_results": {"notes": ["The remaining notes are on the crystal's structure and ground state.", "The crystal's relaxation began in space group Pnma with 28 atoms in the primitive cell, and didn't keep that symmetry.", "The crystal lies 25 meV per atom above another structure of this formula, one from the Materials Project in space group P2_1/c too but with its atoms arranged differently.", "In rougher runs, whose k-points may differ, another magnetic order has nearly the lowest one's energy, and a gap in r²SCAN+U that is about 0.6 eV narrower."]}, "run_times": {"this_property": ["HSE06 single point with band energies (56 atoms, 16 k-points, bands at 4 k-points, spin-polarised): 2.1 min on 32 vCPUs (AMD EPYC).", "PBEsol+U single point, 2 runs (56 atoms, 6 k-points, spin-polarised): 12 to 17 s each on 4 vCPUs (AMD EPYC).", "PBEsol+U search for the lowest filling of the orbitals (56 atoms, 6 k-points, spin-polarised, light settings): 2.5 min on 16 vCPUs (AMD EPYC).", "HSE06 single point with band energies (56 atoms, 16 k-points, bands at 4 k-points, spin-polarised): 16 min on 32 vCPUs (AMD EPYC).", "Together these used 11 vCPU-hours."]}}